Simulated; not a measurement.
{"formula": "MgPdF6", "space_group": "R-3", "property": "dielectric response", "method": {"name": "r²SCAN perturbation theory, at 0 K", "program": "dft", "known_error": "In our tests against measurements, in r²SCAN, electronic permittivities under 5, in transition metals' compounds, were typically 10% off (4 crystals), and static ones under 20 were 4% off (85, mostly measured at room temperature)."}, "notes": ["The indices and the reflectance, at normal incidence, hold well below the gap and above the vibrations, and the polarisability is by Clausius and Mossotti's relation. A single permittivity is a mean over directions, and the single index and the reflectance follow from the mean electronic permittivity. The principal indices are listed lowest first, and the birefringence is their spread.", "Tensors have x along a and y in the plane of a and b, and a Born tensor is that of the atom at its site's listed position, with a row for each direction of the field.", "The listed frequencies are harmonic, at Γ and transverse, with each degenerate set given once. Stability away from Γ wasn't calculated.", "The remaining notes are on the crystal's structure and ground state.", "In our tests on compounds of Rh, Ir, Pd, Pt or Au with oxygen or a halogen, the gap in r²SCAN was typically 30 to 50% narrower than HSE06's, which may itself be too wide."], "values": {"static_permittivity": 5.02, "electronic_permittivity": 2.8, "ionic_permittivity": 2.22, "refractive_index": 1.67, "principal_refractive_indices": [1.663, 1.663, 1.698], "birefringence": 0.035, "reflectance_below_the_gap": 0.064, "electronic_polarisability_Å3_per_formula_unit": 8.6, "static_permittivity_tensor": [[4.79, 0, 0], [0, 4.79, 0], [0, 0, 5.48]], "electronic_permittivity_tensor": [[2.76, 0, 0], [0, 2.76, 0], [0, 0, 2.88]], "born_charges_e": [{"site": "Mg", "mean": 2.54, "tensor": [[2.41, -0.65, 0], [0.65, 2.41, 0], [0, 0, 2.8]]}, {"site": "Pd", "mean": 3.01, "tensor": [[3.03, 0.06, 0], [-0.06, 3.03, 0], [0, 0, 2.97]]}, {"site": "F", "mean": -0.92, "tensor": [[-0.93, -0.3, 0.49], [-0.49, -0.88, 0.49], [0.53, 0.39, -0.96]]}], "infrared_active_frequencies_cm-1": [215, 242, 272, 278, 385, 388, 592, 594], "permittivity_that_each_adds": [0.15, 0.33, 0.34, 0.04, 0.26, 0.42, 0.44, 0.23], "other_optical_frequencies_cm-1": [146, 220, 259, 277, 567, 607], "highest_polar_longitudinal_frequency_cm-1": 676}, "structure": {"cell": {"a": 4.953, "c": 13.546}, "sites": [["Mg", "3a", 0, 0, 0], ["Pd", "3b", 0, 0, 0.5], ["F", "18f", 0.009, 0.3634, 0.2488]], "relaxed_in": "r²SCAN", "starting_structure": "a measured one from the Crystallography Open Database"}, "ground_state": {"method": "r²SCAN", "program": "dft", "energy_above_hull_meV_per_atom": 0, "magnetic_order": "none"}, "notes_on_the_results": {"notes": ["Of the 2.22 that the ions add to the mean permittivity, 0.44 comes from the vibration at 592 cm⁻¹ (kinetic energy 75% F and 25% Pd), 0.42 from that at 388 cm⁻¹ (45% Mg, 44% F and 11% Pd) and 0.34 from that at 272 cm⁻¹ (42% F, 38% Mg and 20% Pd). The lowest vibration that adds 0.1 or more is at 215 cm⁻¹ (93% F), and adds 0.15. The polar vibrations' mean frequency, weighted by what each adds and taken over inverse squares, is 329 cm⁻¹.", "The lowest optical vibration's kinetic energy is 100% F, and the highest one's 100% F.", "The structure's symmetry forbids piezoelectricity."]}, "run_times": {"this_property": ["r²SCAN DFPT Γ-point phonons, permittivity and Born charges with their ground state (8 atoms, 196 k-points, 196-point k-mesh for the density and further k-points of its own for the field's response): 15 s on 16 vCPUs (AMD EPYC)."]}}